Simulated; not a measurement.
{"formula": "C13H14N4O3S", "space_group": "P-1", "property": "band gap", "method": {"name": "HSE06, without phonons or spin–orbit coupling, but for the values that name the coupling", "program": "dft", "known_error": "In our tests on crystals of molecules or rare-gas atoms, HSE06's gap was 2 to 4.6 eV narrower than our G₀W₀'s and 3.8 narrower than one measured band gap, though 0.3 above one edge of absorption."}, "notes": ["HSE06's band edges were sought on its k-mesh, at points where the ground state's bands lie at or near their edges, and where its own levels pointed to a narrower gap. So a place that symmetry doesn't fix is usually taken from those bands, and is only rough.", "Coordinates of k are in the reciprocal axes of the conventional cell."], "values": {"band_gap_eV": 4.14, "gap_type": "indirect, but nearly direct", "valence_top_at": "zone-boundary point k = (0, 0.5, 0)", "conduction_bottom_at": "Γ", "least_direct_gap_eV": 4.16, "least_direct_gap_at": "near k = (0.29, 0.06, −0.17)", "band_gap_with_spin_orbit_eV": 4.14}, "structure": {"cell": {"a": 6.971, "b": 7.16, "c": 13.842, "alpha": 99.8, "beta": 96.58, "gamma": 97.55}, "sites": [["C", "2i", 0.036, 0.2379, 0.1799], ["C", "2i", 0.0312, 0.1789, 0.3477], ["C", "2i", 0.0533, 0.0073, 0.6936], ["C", "2i", 0.0508, 0.9502, 0.8599], ["C", "2i", 0.0749, 0.3015, 0.2822], ["C", "2i", 0.0952, 0.072, 0.7951], ["C", "2i", 0.1894, 0.277, 0.8201], ["C", "2i", 0.2974, 0.7016, 0.1688], ["C", "2i", 0.3941, 0.9053, 0.1967], ["C", "2i", 0.42, 0.6965, 0.5832], ["C", "2i", 0.4315, 1.0008, 0.2953], ["C", "2i", 0.4743, 0.8124, 0.6843], ["C", "2i", 0.4695, 0.8272, 0.8566], ["H", "2i", 0.0704, 0.3363, 0.1306], ["H", "2i", 0.0632, 0.2277, 0.4271], ["H", "2i", 0.0879, 1.0013, 0.939], ["H", "2i", 0.1371, 0.4493, 0.3128], ["H", "2i", 0.1774, 0.6858, 0.1084], ["H", "2i", 0.2424, 0.6521, 0.2319], ["H", "2i", 0.2823, 0.7305, 0.5491], ["H", "2i", 0.3496, 0.5901, 0.7477], ["H", "2i", 0.3542, 0.5985, 0.9165], ["H", "2i", 0.402, 0.6111, 0.1415], ["H", "2i", 0.3892, 0.9312, 0.3547], ["H", "2i", 0.401, 0.5431, 0.584], ["H", "2i", 0.446, 0.8198, 0.9985], ["H", "2i", 0.5303, 0.7333, 0.5369], ["O", "2i", 0.0568, 0.735, 0.4072], ["O", "2i", 0.241, 0.3631, 0.9067], ["O", "2i", 0.2644, 0.1734, 0.5726], ["N", "2i", 0.2135, 0.3552, 0.7391], ["N", "2i", 0.4267, 0.7301, 0.761], ["N", "2i", 0.425, 0.7382, 0.9287], ["N", "2i", 0.4438, 0.9895, 0.1225], ["S", "2i", 0.1187, 0.2064, 0.6374]], "relaxed_in": "r²SCAN+rVV10", "starting_structure": "a measured one from the Crystallography Open Database"}, "ground_state": {"method": "r²SCAN+rVV10", "program": "dft", "energy_above_hull_meV_per_atom": 196, "band_gap_eV": 3.28, "magnetic_order": "none"}, "notes_on_the_results": {"notes": ["Spin–orbit coupling doesn't change the gap in r²SCAN on this structure, and so is taken not to change HSE06's.", "The remaining notes are on the crystal's structure and ground state.", "Its volume ends 6% smaller than in the measured structure from which it began. The calculation leaves out thermal and zero-point expansion."]}, "run_times": {"this_property": ["HSE06 single point with band energies (70 atoms, 8 k-points, bands at 5 k-points): 43 s on 32 vCPUs (Intel Xeon).", "r²SCAN single point, 2 runs (70 atoms): 10 s (18 k-points) and 20 s (64 k-points) on 16 vCPUs.", "r²SCAN single point with band energies, 2 runs (70 atoms, 18 k-points): 20 s (bands at 81 k-points) and 26 s (bands at 40 k-points) on 16 vCPUs (AMD EPYC).", "r²SCAN+SOC single point with band energies (70 atoms, 18 k-points, with a search for the band edges over many further k-points): 38 s on 16 vCPUs (Intel Xeon).", "Together these used 53 vCPU-minutes.", "Of these, the runs added for a study of the band edges with spin–orbit coupling (methods run: r²SCAN, r²SCAN+SOC) used 30 vCPU-minutes.", "A calculation may also rest on runs that weren't added for it."]}}